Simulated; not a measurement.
{"material": "amorphous SiO₂/largely crystalline HfO₂ with an oxide layer of 50% Dy and 50% Zr, at 10.9×10¹⁴ cations/cm²", "family": "thinner and thicker dipole layers between amorphous silica and largely crystalline hafnia", "design": {"dopant": "Dy", "codopant": "Zr", "share": 50, "cations": 12}, "added_cations_1e14_per_cm2": {"Dy": 5.44, "Zr": 5.44}, "method": "Learned potentials made this structure. NEP89 quenched the two films, and PET-MAD relaxed them, and then, with every mass set to 25 u, melted the middle of the stack at 5000 K, held it at 3200 K for 4.5 ps, cooled it to 1400 K in 9 ps and then to 100 K, and relaxed it. r²SCAN in our DFT code at 500 eV (PAW, Γ point, dipole correction) then relaxed it for up to 12 steps, towards 0.12 eV/Å. Atoms tagged 0 stayed where the potentials put them, and those tagged 2 moved as one body. The undoped stacks' and crystalline oxides' values were calculated beforehand in our DFT code, with the same PAW files. A threshold shift is the vacuum step of a blank, which is the same stack with a layer of HfO₂, less this stack's. The learned potential is poor for open 4f shells, so it melted Y in place of Dy, and only the DFT relaxation tells the two apart. There Dy is trivalent, with its 4f electrons held in the core, so their levels are left out of the gap. The blank's layer has as many cations as this one. What HSE06 adds to the blank is taken from a blank with eight. No cell was tested for whether bonds still join the silica to the hafnia.", "check_against_measurements": "At this dose the method failed its check. With La, Al and Y, mean shifts from the blank were 0.37 V off, where predicting no shift gives 0.29, though the three came out in the measured order. From the stack with no layer, which wasn't the check's zero, they were 0.20 V off. The measured values were interpolated or scaled from other doses, and the other elements and quantities are unchecked at this one. Measured with Dy alone, in other stacks: about −0.25 V from a 1 nm cap, of which an unknown share reached the interface (Van Elshocht et al., Journal of Vacuum Science and Technology B 27, 209, 2009). No measured shift was compared for Zr.", "limits": "There is no silicon channel, gate metal or fixed charge, and the layer was put at the interface by hand. The potentials have no explicit long-range electrostatics. PET-MAD's energies favour large dipoles more than r²SCAN's do, so it probably exaggerates differences between layers. The slab's free faces can set its gap. The melt's height is fixed by an assumed volume for each oxide, which the added thickness mostly repeats.", "note": "This is one small glass. Its step scatters from glass to glass by 0.6 to 1.2 V, depending on the layer, so only the mean of many is a prediction. A state's shares are as our DFT code divides it among the atoms, and another division would give other shares.", "caution": "Some of these results are doubtful; see the notes after them.", "zero_of_the_shifts": "The blank only adds HfO₂ to HfO₂, which should shift nothing, yet its vacuum step lies 0.41 ± 0.05 V from that of the stack with no layer, for an unknown cause. So the zero of these shifts is unsure by about that much, and those from the blank were mostly more negative than the measured ones. This layer's mean shift is negative from the blank and positive from the stack with no layer, so the calculation doesn't show which way it moves a threshold.", "threshold_shift_of_all_cells_V": {"mean": -0.297, "standard_error": 0.068, "cells": 128, "mean_from_the_stack_with_no_layer": 0.113}, "r2SCAN": {"vacuum_step_hafnia_less_silica_eV": -0.367, "slab_gap_eV": 4.283, "highest_filled_state_shares": {"O": 0.96, "Si": 0.0, "Hf": 0.04, "Zr": 0.0, "Dy": 0.0}, "lowest_empty_state_shares": {"O": 0.4, "Si": 0.01, "Hf": 0.28, "Zr": 0.29, "Dy": 0.02}, "threshold_shift_V": -1.347, "largest_force_left_eV_per_angstrom": 0.11, "dopants": {"Dy": {"effective_coordination_number": 5.82, "oxygen_bond_angstrom": 2.295, "share_of_its_oxygens_on_Si": 0.34, "share_of_its_oxygens_on_Hf": 0.45}, "Zr": {"effective_coordination_number": 5.03, "oxygen_bond_angstrom": 2.064, "share_of_its_oxygens_on_Si": 0.36, "share_of_its_oxygens_on_Hf": 0.43}}, "Si_O_Si_bridges": 41, "oxygens_on_one_Si": 14, "O_O_bonds": 0}, "structure_from_the_learned_potentials": {"cell_angstrom": [10.5, 10.5, 30.0], "elements": "O Si Si O O Si Si O O Si O O O O O O Si Si O O O O O Si O O O O O Si O O Si Si Si O O O O O Si O Si O O Si O Si O O O O O O Si Si Si O Si O Si O O O O O Si Si Si O O O O O O O Hf O O Hf Hf O Hf O Hf O O Hf O O O Hf O O Hf O Hf O O Hf O O O O Hf O O O Hf Hf O O O Hf O Hf O Hf O O O Hf O Hf O Hf O O O Hf O O Hf O O Hf O Hf O O O Hf O O O O O Zr O Dy O O O O Zr Dy Dy Dy O Dy O O Zr Dy O O Zr O O Zr Zr O O O O O O", "tags": "011101101001001000001100111100000101100011010011010001100011010011011000122121121211212112122221111211222212211222212111211221121211122122112122111111111111111111111111111111111", "positions_angstrom": [[3.617, 1.126, 7.216], [9.862, 1.836, 11.595], [7.0, 3.02, 11.43], [8.59, 2.827, 11.48], [2.63, 7.328, 5.39], [5.125, 7.466, 9.798], [3.266, 4.693, 12.658], [6.095, 4.151, 5.627], [5.984, 6.391, 10.62], [1.507, 3.139, 6.012], [9.418, 0.23, 5.844], [2.071, 8.407, 9.832], [2.141, 4.634, 5.774], [0.182, 6.115, 5.836], [4.364, 8.274, 10.972], [10.441, 2.784, 5.68], [6.279, 2.517, 5.817], [1.749, 6.162, 6.166], [7.219, 9.412, 6.695], [8.988, 1.961, 7.766], [8.836, 9.415, 14.35], [6.668, 4.338, 12.294], [2.459, 2.173, 5.116], [8.832, 9.543, 6.796], [6.853, 9.742, 11.939], [7.633, 0.704, 9.783], [8.346, 5.801, 10.918], [2.726, 10.017, 12.06], [9.32, 8.074, 6.4], [2.61, 7.685, 8.485], [4.846, 8.746, 6.156], [6.202, 2.205, 7.416], [6.778, 5.261, 6.617], [10.1, 9.804, 13.385], [9.443, 6.507, 6.772], [10.148, 1.315, 10.053], [6.235, 3.123, 10.006], [1.699, 2.822, 7.607], [9.465, 6.393, 8.403], [7.808, 2.2, 5.365], [0.438, 7.314, 12.211], [5.002, 0.399, 10.199], [3.26, 8.761, 5.933], [2.063, 7.536, 12.292], [5.09, 1.649, 5.1], [9.194, 1.832, 6.142], [2.635, 1.957, 9.765], [2.81, 8.616, 11.288], [9.324, 9.931, 8.295], [10.184, 4.309, 9.612], [3.969, 6.852, 8.799], [2.619, 8.9, 7.411], [6.53, 4.688, 8.117], [9.635, 0.704, 12.672], [6.98, 5.899, 11.807], [3.077, 2.262, 8.243], [6.088, 8.315, 7.063], [6.265, 6.781, 6.572], [9.605, 5.789, 9.906], [0.014, 2.233, 16.337], [3.602, 1.123, 5.586], [2.118, 4.959, 16.416], [8.343, 5.433, 6.272], [1.749, 6.509, 7.773], [5.174, 8.889, 14.024], [0.224, 6.531, 10.813], [5.746, 3.326, 8.494], [9.013, 0.862, 8.975], [6.452, 0.305, 10.817], [5.972, 8.356, 8.695], [3.092, 10.142, 5.083], [4.138, 3.494, 8.344], [4.348, 5.862, 12.833], [0.113, 7.887, 22.894], [0.162, 9.638, 24.848], [5.116, 5.115, 15.663], [1.528, 9.636, 23.374], [6.074, 0.377, 18.706], [0.685, 1.495, 19.068], [6.776, 2.629, 23.392], [5.662, 7.924, 20.669], [5.365, 0.884, 22.904], [1.137, 0.771, 17.267], [6.975, 10.42, 15.872], [9.368, 4.38, 24.484], [2.783, 1.155, 16.06], [8.22, 9.634, 24.914], [5.99, 5.973, 17.383], [1.471, 2.719, 21.268], [7.888, 4.379, 23.105], [7.821, 5.226, 16.482], [6.776, 6.13, 23.392], [2.963, 9.634, 24.908], [8.222, 6.134, 24.914], [1.527, 2.635, 23.371], [9.842, 10.306, 17.169], [0.591, 7.956, 20.713], [7.961, 2.464, 16.925], [5.16, 2.316, 16.159], [6.78, 9.631, 23.387], [6.578, 9.598, 21.235], [1.483, 9.706, 21.197], [5.406, 2.63, 24.864], [5.361, 4.379, 22.906], [1.526, 6.136, 23.373], [2.642, 7.886, 23.09], [9.582, 8.306, 19.602], [7.891, 7.881, 23.1], [9.366, 7.882, 24.484], [2.819, 4.874, 18.422], [6.401, 6.111, 21.234], [5.362, 7.875, 22.905], [8.221, 2.629, 24.917], [9.368, 0.883, 24.483], [5.407, 6.128, 24.864], [10.284, 8.362, 17.681], [0.111, 4.385, 22.892], [5.799, 0.905, 20.676], [3.715, 4.817, 20.232], [6.261, 7.527, 15.998], [0.164, 2.635, 24.849], [0.272, 4.255, 20.724], [6.552, 2.644, 21.19], [4.11, 4.383, 24.486], [5.406, 9.632, 24.855], [2.051, 0.988, 20.38], [3.956, 8.579, 20.056], [2.645, 0.884, 23.088], [9.087, 3.993, 19.85], [4.11, 7.882, 24.486], [4.048, 1.58, 20.216], [6.059, 4.528, 18.733], [6.574, 9.178, 17.337], [2.641, 4.388, 23.09], [0.162, 6.134, 24.85], [3.181, 8.492, 18.179], [0.116, 0.889, 22.892], [4.111, 0.882, 24.484], [2.763, 0.142, 18.602], [1.043, 6.08, 21.257], [7.893, 0.882, 23.097], [5.557, 4.397, 20.64], [2.964, 2.635, 24.9], [2.964, 6.137, 24.905], [0.717, 2.672, 11.907], [6.267, 7.627, 18.757], [4.521, 9.564, 16.974], [1.524, 6.322, 15.098], [2.629, 4.659, 11.151], [3.826, 1.36, 11.762], [3.853, 3.232, 13.053], [2.134, 4.836, 13.837], [10.424, 6.838, 16.301], [6.311, 1.641, 11.966], [4.381, 1.254, 17.657], [6.747, 3.494, 15.38], [3.087, 9.812, 14.669], [9.418, 3.887, 17.737], [0.916, 10.01, 14.269], [3.266, 3.309, 15.41], [3.11, 7.509, 15.03], [7.669, 1.812, 14.297], [5.034, 6.972, 14.348], [8.499, 7.227, 15.112], [4.56, 0.789, 13.783], [10.45, 6.643, 13.621], [1.341, 3.52, 10.259], [1.476, 7.602, 18.93], [3.94, 6.564, 17.845], [6.398, 0.075, 13.797], [8.799, 1.067, 15.833], [1.621, 9.164, 16.914], [8.367, 8.238, 17.074], [10.228, 8.762, 12.134], [0.914, 4.596, 18.849], [3.334, 3.047, 17.864], [7.034, 6.661, 13.254]]}, "structure_after_r2SCAN": {"cell_angstrom": [10.5, 10.5, 30.0], "elements": "O Si Si O O Si Si O O Si O O O O O O Si Si O O O O O Si O O O O O Si O O Si Si Si O O O O O Si O Si O O Si O Si O O O O O O Si Si Si O Si O Si O O O O O Si Si Si O O O O O O O Hf O O Hf Hf O Hf O Hf O O Hf O O O Hf O O Hf O Hf O O Hf O O O O Hf O O O Hf Hf O O O Hf O Hf O Hf O O O Hf O Hf O Hf O O O Hf O O Hf O O Hf O Hf O O O Hf O O O O O Zr O Dy O O O O Zr Dy Dy Dy O Dy O O Zr Dy O O Zr O O Zr Zr O O O O O O", "tags": "011101101001001000001100111100000101100011010011010001100011010011011000122121121211212112122221111211222212211222212111211221121211122122112122111111111111111111111111111111111", "positions_angstrom": [[3.617, 1.126, 7.216], [9.83, 1.778, 11.594], [6.951, 2.911, 11.419], [8.538, 2.73, 11.476], [2.63, 7.328, 5.39], [5.12, 7.456, 9.792], [3.187, 4.614, 12.489], [6.095, 4.151, 5.627], [5.973, 6.336, 10.545], [1.507, 3.139, 6.012], [9.418, 0.23, 5.844], [2.014, 8.38, 9.812], [2.141, 4.634, 5.774], [0.182, 6.115, 5.836], [4.315, 8.225, 10.962], [10.441, 2.784, 5.68], [6.279, 2.517, 5.817], [1.749, 6.162, 6.166], [7.219, 9.412, 6.695], [8.988, 1.961, 7.766], [8.677, 9.263, 14.121], [6.619, 4.232, 12.281], [2.459, 2.173, 5.116], [8.832, 9.543, 6.796], [6.803, 9.619, 11.74], [7.588, 0.717, 9.698], [8.302, 5.663, 10.866], [2.656, 9.954, 12.024], [9.32, 8.074, 6.4], [2.61, 7.685, 8.485], [4.846, 8.746, 6.156], [6.202, 2.205, 7.416], [6.778, 5.261, 6.617], [9.994, 9.628, 13.239], [9.443, 6.507, 6.772], [10.134, 1.286, 10.043], [6.214, 3.105, 9.997], [1.699, 2.822, 7.607], [9.465, 6.393, 8.403], [7.808, 2.2, 5.365], [0.366, 7.213, 12.099], [4.947, 0.34, 10.047], [3.26, 8.761, 5.933], [1.987, 7.462, 12.235], [5.09, 1.649, 5.1], [9.194, 1.832, 6.142], [2.595, 1.91, 9.734], [2.754, 8.552, 11.264], [9.324, 9.931, 8.295], [10.058, 4.18, 9.481], [3.969, 6.852, 8.799], [2.619, 8.9, 7.411], [6.53, 4.688, 8.117], [9.643, 0.61, 12.631], [6.927, 5.785, 11.735], [3.077, 2.262, 8.243], [6.088, 8.315, 7.063], [6.265, 6.781, 6.572], [9.552, 5.666, 9.847], [-0.068, 2.114, 16.065], [3.602, 1.123, 5.586], [1.996, 4.834, 16.211], [8.343, 5.433, 6.272], [1.749, 6.509, 7.773], [5.084, 8.755, 13.827], [0.215, 6.334, 10.754], [5.746, 3.326, 8.494], [8.998, 0.857, 8.958], [6.394, 0.223, 10.67], [5.972, 8.356, 8.695], [3.092, 10.142, 5.083], [4.138, 3.494, 8.344], [4.296, 5.758, 12.623], [-0.06, 7.716, 22.622], [-0.012, 9.468, 24.577], [4.98, 4.986, 15.463], [1.354, 9.466, 23.102], [5.948, 0.244, 18.455], [0.564, 1.345, 18.806], [6.603, 2.459, 23.121], [5.516, 7.764, 20.433], [5.192, 0.714, 22.632], [1.026, 0.642, 17.01], [6.894, 10.309, 15.69], [9.195, 4.21, 24.213], [2.684, 1.032, 15.814], [8.047, 9.464, 24.642], [5.861, 5.845, 17.185], [1.312, 2.548, 21.002], [7.714, 4.209, 22.834], [7.701, 5.124, 16.258], [6.603, 5.96, 23.12], [2.79, 9.464, 24.637], [8.049, 5.963, 24.642], [1.354, 2.465, 23.1], [9.734, 10.188, 16.922], [0.45, 7.795, 20.466], [7.885, 2.396, 16.698], [5.061, 2.202, 15.969], [6.606, 9.461, 23.116], [6.436, 9.431, 20.971], [1.338, 9.548, 20.93], [5.233, 2.459, 24.593], [5.188, 4.209, 22.634], [1.353, 5.966, 23.102], [2.469, 7.716, 22.818], [9.446, 8.152, 19.357], [7.718, 7.711, 22.829], [9.193, 7.712, 24.212], [2.713, 4.724, 18.207], [6.249, 5.939, 20.964], [5.189, 7.705, 22.634], [8.048, 2.459, 24.646], [9.195, 0.713, 24.211], [5.234, 5.958, 24.593], [10.162, 8.242, 17.46], [-0.062, 4.215, 22.621], [5.661, 0.742, 20.431], [3.567, 4.694, 20.034], [6.148, 7.406, 15.807], [-0.01, 2.465, 24.578], [0.112, 4.089, 20.46], [6.411, 2.477, 20.925], [3.936, 4.213, 24.215], [5.233, 9.462, 24.583], [1.915, 0.83, 20.124], [3.843, 8.464, 19.796], [2.472, 0.714, 22.816], [8.947, 3.896, 19.533], [3.936, 7.712, 24.215], [3.919, 1.424, 19.959], [5.86, 4.364, 18.476], [6.45, 9.053, 17.132], [2.468, 4.218, 22.818], [-0.011, 5.963, 24.579], [3.058, 8.354, 17.928], [-0.058, 0.719, 22.62], [3.938, 0.712, 24.213], [2.638, -0.008, 18.346], [0.876, 5.911, 20.988], [7.72, 0.712, 22.826], [5.404, 4.226, 20.398], [2.791, 2.465, 24.629], [2.791, 5.966, 24.634], [0.651, 2.669, 11.882], [6.165, 7.489, 18.531], [4.4, 9.44, 16.713], [1.424, 6.237, 14.946], [2.553, 4.583, 10.984], [3.793, 1.268, 11.664], [3.764, 3.148, 12.898], [2.052, 4.79, 13.646], [10.295, 6.647, 16.165], [6.237, 1.516, 11.857], [4.258, 1.107, 17.427], [6.63, 3.38, 15.177], [3.014, 9.679, 14.515], [9.351, 3.856, 17.443], [0.801, 9.732, 14.141], [3.169, 3.198, 15.224], [3.043, 7.381, 14.908], [7.572, 1.701, 14.1], [4.924, 6.849, 14.187], [8.381, 7.067, 14.957], [4.527, 0.67, 13.648], [10.335, 6.562, 13.492], [1.229, 3.438, 10.172], [1.365, 7.481, 18.695], [3.829, 6.426, 17.64], [6.342, -0.088, 13.638], [8.708, 0.985, 15.631], [1.508, 9.019, 16.667], [8.252, 8.138, 16.857], [10.136, 8.647, 11.932], [0.812, 4.434, 18.612], [3.2, 2.905, 17.633], [6.96, 6.564, 13.152]]}, "notes_on_the_results": {"known_limit": "Where our DFT code holds a lanthanide's 4f shell in the core, it uses pslibrary's PAW files with an added f projector. That projector was set by agreement with VASP, so a repeat in VASP isn't wholly independent. "}, "run_times": ["melt and quench of 2 cells with the learned potential PET-MAD, 64 runs (177 atoms): 2,281 to 5,021 s each on 4 vCPUs (AMD EPYC, Intel Xeon).", "r²SCAN relaxation in our DFT code, 128 runs (177 atoms): 111 to 1,542 s each on 16 vCPUs (AMD EPYC, Intel Xeon).", "HSE06 single point in our DFT code, 4 runs (177 atoms): 526 to 774 s each on 16 vCPUs (AMD EPYC)."]}